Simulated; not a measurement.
{"formula": "CaTeF6", "space_group": "Fm-3m", "property": "infrared spectrum", "method": {"name": "r²SCAN, from the harmonic vibrations at Γ and the Born charges", "program": "dft", "known_error": "In our tests of r²SCAN on 200 measured infrared and Raman lines of 41 crystals, half of the frequencies were within 1.6% and nine in ten within 7%, soft ones worst, but no intensity was compared with a measurement."}, "notes": ["By symmetry, the optical modes are A1g + Eg + T2g, seen in Raman spectra alone; 3T1u, seen in infrared spectra alone; and T1g + T2u, seen in neither.", "Only a few kinds of bond are examined in naming a mode's motion, so it may also stretch others.", "The lines are at their harmonic, transverse frequencies, and a negative one is imaginary. Stability away from Γ wasn't calculated. Intensities are areas, averaged over directions and for a mole of the formula as it's written. A relative one has the largest as 100, and is null where symmetry forbids the line. Only the main shares of the kinetic energy are given.", "The values leave out spin–orbit coupling.", "The remaining notes are on the crystal's structure and ground state.", "The gap of a halide in r²SCAN is typically 25 to 35% too narrow, by our tests.", "With spin–orbit coupling a gap in r²SCAN is usually too narrow, so it needn't be nearer the real one than the gap without."], "caution": "Some of these results are doubtful; see the notes after them.", "values": {"infrared_active_lines": 3, "strongest_line_cm-1": 320, "its_intensity_km_per_mol": 2767, "total_intensity_km_per_mol": 3778, "highest_polar_longitudinal_frequency_cm-1": 528, "lines": [{"frequency_cm-1": -19, "symmetry": "T1g", "relative_intensity": null, "raman_active": false, "kinetic_energy": "F 100%", "motion": "turns TeF₆ groups"}, {"frequency_cm-1": 69, "symmetry": "T1u", "relative_intensity": 0, "raman_active": false, "kinetic_energy": "F 88%", "motion": "bends TeF₆ groups"}, {"frequency_cm-1": 101, "symmetry": "T2u", "relative_intensity": null, "raman_active": false, "kinetic_energy": "F 100%", "motion": "bends TeF₆ groups"}, {"frequency_cm-1": 178, "symmetry": "T2g", "relative_intensity": null, "raman_active": true, "kinetic_energy": "F 100%", "motion": "bends TeF₆ groups"}, {"frequency_cm-1": 256, "symmetry": "T1u", "relative_intensity": 36, "raman_active": false, "kinetic_energy": "Ca 82%"}, {"frequency_cm-1": 320, "symmetry": "T1u", "relative_intensity": 100, "raman_active": false, "kinetic_energy": "F 62%, Te 38%", "motion": "stretches Te–F antisymmetrically"}, {"frequency_cm-1": 423, "symmetry": "Eg", "relative_intensity": null, "raman_active": true, "kinetic_energy": "F 100%", "motion": "stretches Te–F antisymmetrically"}, {"frequency_cm-1": 576, "symmetry": "A1g", "relative_intensity": null, "raman_active": true, "kinetic_energy": "F 100%", "motion": "stretches Te–F symmetrically"}]}, "structure": {"cell": {"a": 8.66}, "sites": [["Ca", "4a", 0, 0, 0], ["Te", "4b", 0.5, 0.5, 0.5], ["F", "24e", 0.2602, 0, 0]], "relaxed_in": "r²SCAN", "starting_structure": "a calculated one, made by putting other elements into a structure from the Materials Project or the Crystallography Open Database and relaxing it with the learned potential PET-OMat"}, "ground_state": {"method": "r²SCAN", "program": "dft", "energy_above_hull_meV_per_atom": 105, "magnetic_order": "none"}, "notes_on_the_results": {"notes": ["The Born charges, as means over directions and each element's atoms, are 2.81 for Ca, 4.70 for Te and −1.25 for F. A line's dipole needn't follow from the mean Born charges, since their principal values run from −2.90 to −0.43 for F. A flat surface's strongest phonon polariton, at which the permittivity is −1, lies at 469 cm⁻¹.", "The lowest vibration at Γ, at 19i cm⁻¹, is too near zero to tell whether the crystal would distort."]}, "run_times": {"this_property": ["r²SCAN DFPT Γ-point phonons, permittivity and Born charges with their ground state (8 atoms, 4×4×4 k-mesh, further k-points of its own for the field's response): 38 s on 4 vCPUs (AMD EPYC)."]}}